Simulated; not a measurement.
{"formula": "Tl2HgSnSe4", "space_group": "I-42m", "property": "relaxed structure and formation energy", "method": {"name": "r²SCAN+rVV10", "program": "our DFT code", "known_error": "On compounds with a large volume per atom in our tests, it missed measured formation enthalpies by 0.06 eV per atom and volumes by 1.7% on average. Its competing phases and elements may have used any of our builds. Put on one zero, their energies agreed within 0.13 meV per atom in nine of ten, but about one magnetic run in fifty ended in another state."}, "notes": ["A learned potential took the relaxation's first steps, and DFT finished it. No distortion of lower symmetry was looked for, except any that an order of spins or orbitals brings, so the crystal may be unstable against one.", "The values with spin–orbit coupling rest on a further run, with no atom moved. All the others leave it out. In our tests on six compounds, our DFT code and VASP differed by 0.01 eV per atom on average in the coupling's effect on the formation energy.", "The hull is built from a list of measured and predicted phases of these elements, in the same method. Most of those were relaxed by a learned potential and then loosely by DFT, which in a few left the potential's cell as it was.", "Without spin–orbit coupling, which lowers free atoms of Tl, Pb, Bi and Po, the cohesive energy is too high.", "Our list of phases has no other structure of this formula, so none was compared.", "Without spin–orbit coupling, a narrow gap in r²SCAN+rVV10 of a compound of Sb, Te, Hg or Tl can be too wide as well as too narrow."], "structure": {"cell": {"a": 8.029, "c": 6.931}, "sites": [["Tl", "4c", 0, 0.5, 0], ["Hg", "2a", 0, 0, 0], ["Sn", "2b", 0, 0, 0.5], ["Se", "8i", 0.1749, 0.1749, 0.2681]], "relaxed_in": "r²SCAN+rVV10", "before_relaxation": {"source": "a calculated one from the Materials Project", "space_group": "I-42m", "cell": {"a": 8.262, "c": 7.073}, "sites": [["Tl", "4c", 0, 0.5, 0], ["Hg", "2a", 0, 0, 0], ["Sn", "2b", 0, 0, 0.5], ["Se", "8i", 0.1717, 0.1717, 0.2694]]}}, "values": {"formation_energy_eV_per_atom": -0.438, "energy_above_hull_meV_per_atom": 0, "cohesive_energy_eV_per_atom": 2.9, "band_gap_eV": 0.81, "gap_is_direct": false, "least_direct_gap_eV": 0.94, "density_g_per_cm3": 7.76, "volume_Å3_per_atom": 27.92, "magnetic_order": "none", "formation_energy_with_spin_orbit_eV_per_atom": -0.402, "band_gap_with_spin_orbit_eV": 0.72, "least_direct_gap_with_spin_orbit_eV": 0.72, "dimensions_of_bonding": 3, "is_polar": false, "nearest_neighbours_Å": {"Sn–Se": 2.55, "Hg–Se": 2.72, "Tl–Se": 3.37}, "neighbours": {"Tl": "8 Se (4 at 3.37 and 4 at 3.50 Å) and 2 Tl at 3.47 Å", "Hg": "4 Se at 2.72 Å [HgSe₄ tetrahedron, angles 94 to 118°]", "Sn": "4 Se at 2.55 Å [SnSe₄ tetrahedron, angles 102 to 113°]", "Se": "1 Sn at 2.55 Å, 1 Hg at 2.72 Å (Sn–Se–Hg 82°) and 4 Tl (2 at 3.37 and 2 at 3.50 Å)"}, "shortest_distances_of_other_pairs_Å": {"Hg–Sn": 3.47}, "lowest_mixture_of_other_formulas": [{"formula": "Tl2SnSe3", "space_group": "Pnma", "share_of_atoms": 0.75, "formation_energy_eV_per_atom": -0.482, "structure_is_from": "the Materials Project"}, {"formula": "HgSe", "space_group": "P3_221", "share_of_atoms": 0.25, "formation_energy_eV_per_atom": -0.254, "structure_is_from": "the Materials Project"}], "energy_above_that_mixture_meV_per_atom": -14}, "measured": ["Measured: band gap 1.26 eV.", "Measured: density 7.7871 g/cm³ (tetragonal, X-ray density)."], "notes_on_the_results": {"notes": ["Through its 8 Se, Tl shares faces with 2 Tl, edges with 4 Tl, 2 Hg and 2 Sn, and corners with 8 Tl, 4 Hg and 4 Sn. Through its 4 Se, Hg shares edges with 4 Tl and 2 Sn, and corners with 8 Tl. Through its 4 Se, Sn shares edges with 4 Tl and 2 Hg, and corners with 8 Tl.", "The formation energy is relative to hcp Tl, solid Hg, grey Sn and trigonal Se.", "The HgSe in the mixture lies 24 meV per atom below its usual form, which is in space group F-43m (COD 9000047).", "The relaxed crystal is itself among the listed phases, one from the Materials Project, and the Materials Project or the COD lists a sample in its space group.", "No moments survive from a start with parallel spins.", "The band gap is indirect, from the zone-boundary point k = (1, 0, 0) to a point near k = (0.5, 0.5, 0.26). The least direct gap lies at the zone-boundary point k = (1, 0, 0). Here k is in the reciprocal axes of the conventional cell."]}, "run_times": {"relaxation_and_ground_state": ["Our DFT code, r²SCAN+rVV10 single point, 2 runs (8 atoms, 45 k-points): 9 s and 12 s (spin-polarised) on 4 vCPUs (AMD EPYC).", "Our DFT code, r²SCAN+rVV10 relaxation (8 atoms, 45 k-points, 6 steps): 26 s on 4 vCPUs (AMD EPYC).", "Our DFT code, r²SCAN+rVV10 relaxation (8 atoms, 192 k-points, 5 steps): 8 s on 16 vCPUs (AMD EPYC).", "Our DFT code, r²SCAN+rVV10 single point with band energies, 2 runs (8 atoms, 5×5×5 k-mesh): 10 s (bands at 9 k-points) and 18 s (bands at 60 k-points) on 4 vCPUs (AMD EPYC).", "Our DFT code, r²SCAN+rVV10+SOC single point with band energies (8 atoms, 45 k-points, bands at 9 k-points): 11 s on 16 vCPUs (AMD EPYC).", "Together these used 10 vCPU-minutes."]}}